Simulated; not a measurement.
{"formula": "Rb3AgMn2Br8", "space_group": "P-3m1", "property": "effective masses", "method": {"name": "r²SCAN+U+rVV10 without spin–orbit coupling or phonons, as the bare bands' conductivity masses, averaged over each edge's carriers at 300 K", "program": "The DFT code and BoltzTraP2 26.3.1", "known_error": "We have no test on magnets, whose masses depend strongly on the functional and the U."}, "notes": ["A carrier's mass is the harmonic mean over directions.", "The distance to the next band is the least at one k-point, among the states within 0.1 eV of the edge.", "The masses are averaged over magnetic domains.", "The moments are held in their order, which a real crystal may have lost at 300 K. Another order, even of nearly the same energy, can halve or double a heavy mass.", "These masses can depend strongly on the U, and with the same U two codes differed by a quarter in one of our tests. Real carriers in such a crystal may hop as small polarons, which are left out.", "The remaining notes are on the crystal's structure and ground state.", "In our tests on five chlorides and bromides, the gap in r²SCAN with a U was up to 1.5 eV too narrow.", "r²SCAN+U+rVV10 can choose the wrong magnetic order, or give one to a crystal that really has none."], "values": {"electron_mass_mₑ": 0.48, "electron_masses_by_direction_mₑ": {"in the ab plane": 0.45, "along c": 0.56}, "electron_density_of_states_mass_mₑ": 0.46, "effective_density_of_conduction_states_at_300_K_per_cm3": 7.9e+18, "distance_to_the_next_conduction_band_of_its_spin_eV": 0.63, "hole_mass_mₑ": 1.9, "hole_masses_by_direction_mₑ": {"in the ab plane": 1.3, "along c": 25}, "hole_density_of_states_mass_mₑ": 3.5, "effective_density_of_valence_states_at_300_K_per_cm3": 1.7e+20, "distance_to_the_next_valence_band_of_its_spin_eV": 0.18}, "structure": {"cell": {"a": 7.588, "c": 9.651}, "sites": [["Rb", "1a", 0, 0, 0], ["Rb", "2d", "1/3", "2/3", 0.3959], ["Ag", "1b", 0, 0, 0.5], ["Mn", "2d", "1/3", "2/3", 0.8063], ["Br", "2d", "1/3", "2/3", 0.0587], ["Br", "6i", 0.1629, 0.8371, 0.6887]], "relaxed_in": "r²SCAN+U+rVV10 (U = 1.7 eV on Mn)", "starting_structure": "a calculated one from the Alexandria database"}, "ground_state": {"method": "r²SCAN+U+rVV10", "program": "dft", "energy_above_hull_meV_per_atom": 64, "magnetic_order": "antiferromagnetic"}, "notes_on_the_results": {"notes": ["The magnetic cell is twice as large as the crystal's primitive cell. That folds the bands, so the next band can be the same one, brought from another wavevector."]}, "run_times": {"this_property": ["r²SCAN+U+rVV10 single point with band energies, 7 runs (28 atoms, 72 k-points, spin-polarised): from 74 s (bands at 25 k-points) to 6.1 min (bands at 160 k-points) on 16 vCPUs (Intel Xeon), summing to 28 min.", "BoltzTraP2, band interpolation and Boltzmann transport (28 atoms, 10 bands, 421 irreducible k-points): 4 s on 4 vCPUs (AMD EPYC).", "Together these used 7.3 vCPU-hours."]}}